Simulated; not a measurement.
{"formula": "CsSnBr3", "space_group": "Pm-3m", "property": "Seebeck coefficient against doping and temperature", "of": {"carriers": "holes"}, "method": {"name": "Boltzmann equation at a constant relaxation time, on r²SCAN's bands with spin–orbit coupling and without rVV10", "program": "The DFT code and BoltzTraP2 26.3.1", "known_error": "In our tests on six undoped semimetals at 300 K, it had the wrong sign in four, and missed the measured coefficients by 9 to 177 μV/K. In later tests with the DFT code on ScAs and WSi₂, whose bands overlap by over 1 eV, it had the right signs, and missed their small coefficients by up to 7 μV/K. In our tests on 18 doped crystals with gaps under 1 eV in r²SCAN, it missed 76 measured coefficients by 24 μV/K in the median, and nine in ten by under 100."}, "notes": ["The undoped values hang on the gap, and the coefficient above all on the assumption that electrons and holes have the same relaxation time. At 300 K they hold only for a perfect crystal, since a real one's defects can outnumber so few carriers.", "Each mass is that of one parabolic band with as many holes and the same conductivity or Seebeck coefficient. Those are of the holes alone, and count the undoped crystal's own among them.", "While one sign of carrier conducts, the coefficient depends on how the relaxation time changes with energy, and not on its length. The second set of values has scattering in proportion to the density of states, which in doped crystals missed measurements by more, nearly always falling short, and sometimes had the wrong sign.", "Doping only moves the Fermi level in the static crystal's bands, which is crude at 10²¹ per cm³. Phonon drag and polarons are left out, and whether the crystal can be so doped or so heated isn't calculated.", "The remaining notes are on the crystal's structure and ground state.", "A real form can lie above another if it is made at high pressure or temperature. DFT can also misrank two forms, as r²SCAN puts rutile above anatase, and hcp Co above bcc.", "The ground state's two gaps alone don't show whether spin–orbit coupling has inverted the bands.", "With spin–orbit coupling a gap in r²SCAN+rVV10 is usually too narrow, unless the bands are inverted, so it needn't be nearer the real one than the gap without."], "caution": "Some of these results are doubtful; see the notes after them.", "values": {"net_doping_per_cm3": [1e+18, 1e+19, 1e+20, 1e+21], "seebeck_coefficient_microvolt_per_K": {"300 K": [111, 44, null, null], "600 K": [172, 88, null, null], "900 K": [123, 127, null, null]}, "seebeck_coefficient_with_scattering_by_density_of_states_microvolt_per_K": {"300 K": [41, 4, null, null], "600 K": [95, 15, null, null], "900 K": [97, 34, null, null]}, "conductivity_over_relaxation_time_1e18_per_ohm_m_s": {"300 K": [0.51, 2.9, null, null], "600 K": [0.47, 2.7, null, null], "900 K": [0.77, 2.5, null, null]}, "undoped_seebeck_coefficient_microvolt_per_K": {"300 K": 118, "600 K": 103, "900 K": 81}, "undoped_seebeck_coefficient_with_scattering_by_density_of_states_microvolt_per_K": {"300 K": 179, "600 K": 131, "900 K": 106}, "undoped_conductivity_over_relaxation_time_1e18_per_ohm_m_s": {"300 K": 0.024, "600 K": 0.22, "900 K": 0.66}, "undoped_carriers_of_each_sign_per_cm3": {"300 K": 2.4e+16, "600 K": 3.8e+17, "900 K": 1.5e+18}, "fermi_level_below_the_valence_band_top_eV": {"300 K": [0.08, 0.27, null, null], "600 K": [0.05, 0.25, null, null], "900 K": [0.04, 0.22, null, null]}, "conductivity_mass_in_electron_masses": {"300 K": [0.056, 0.098, null, null], "600 K": [0.068, 0.1, null, null], "900 K": [0.088, 0.11, null, null]}, "seebeck_mass_in_electron_masses": {"300 K": [0.041, 0.069, null, null], "600 K": [0.049, 0.072, null, null], "900 K": [0.062, 0.078, null, null]}, "highest_power_factor_over_relaxation_time_1e10_W_per_m_K2_s": {"300 K": 0.62, "600 K": 2.2, "900 K": 5.0}, "doping_at_that_power_factor_per_cm3": {"300 K": 1e+18, "600 K": 5e+19, "900 K": 5e+19}, "seebeck_coefficient_at_that_power_factor_microvolt_per_K": {"300 K": 109, "600 K": 52, "900 K": 76}, "with_a_coefficient_of_at_least_100_microvolt_per_K": {"highest_power_factor_over_relaxation_time_1e10_W_per_m_K2_s": {"600 K": 2.1, "900 K": 4.5}, "doping_at_that_power_factor_per_cm3": {"600 K": 7e+18, "900 K": 2e+19}, "seebeck_coefficient_at_that_power_factor_microvolt_per_K": {"600 K": 101, "900 K": 100}}, "gap_of_these_bands_eV": 0.12}, "structure": {"cell": {"a": 5.773}, "sites": [["Cs", "1a", 0, 0, 0], ["Sn", "1b", 0.5, 0.5, 0.5], ["Br", "3c", 0, 0.5, 0.5]], "relaxed_in": "r²SCAN+rVV10", "starting_structure": "a calculated one from the Materials Project"}, "ground_state": {"method": "r²SCAN+rVV10", "program": "dft", "energy_above_hull_meV_per_atom": 6, "magnetic_order": "none"}, "notes_on_the_results": {"notes": ["The undoped crystal's own electrons and holes change the coefficient by 10 μV/K or more up to 10¹⁸ per cm³ at 600 K and up to 10¹⁸ at 900 K, and the second set's often at heavier doping and lower temperature too. Those values hang on the gap, and on giving electrons and holes the same relaxation time. r²SCAN usually makes a gap too narrow. HSE06 gives these bands a gap of 0.34 eV.", "The bands have a gap of 0.12 eV, against a gap of 0.47 eV without spin–orbit coupling. A narrow gap or an overlap can change much with the method, and these results with it.", "Within 0.3 eV of their top, the valence bands have maxima at R (one valley). Valleys with a barrier of under 15 meV between them count as one. Where two bands cross, the interpolation can make the crossing look like a valley.", "The sums count the calculated bands' states within 1.2 eV of the band edges, with BoltzTraP2's limit on the Fermi function's argument (fd._FD_XMAX) set to 60. For the second set, our script finds the mean squared velocity at each energy in bins of 0.005 meV, on up to eight randomly shifted k-meshes.", "BoltzTraP2 interpolated the bands from 48 k-points that symmetry leaves distinct, and misses further points near the edges by about 1 meV. As a check, the sums were repeated with those further points in the interpolation, and on a coarser mesh of the interpolated bands, each time with other random shifts. That changes the given tables of Seebeck coefficients and conductivities by 5% or less, with a coefficient's size taken as at least 86 μV/K and at most 500.", "A null Seebeck coefficient at one doping is where the Fermi level would lie over 0.5 eV beyond the gap, which wasn't calculated.", "The highest power factor is sought among the dopings of 10¹⁷ to 10²¹ per cm³ that give the coefficient the carriers' own sign, and leave the Fermi level within 0.5 eV of the gap. At 600 and 900 K it is still rising at one of those limits. At 600 and 900 K its coefficient is under 100 μV/K in size, so the carriers' own conduction of heat would leave a poor thermoelectric.", "The remaining notes are on the crystal's structure and ground state.", "Another structure of this formula, one from the Materials Project in space group Pnma, lies 6 meV per atom below the crystal.", "In r²SCAN+rVV10, a gap as narrow as this crystal's is often half the real one, or less."]}, "run_times": {"this_property": ["r²SCAN single point, 2 runs (5 atoms): 4 s (256 k-points) and 6 s (54 k-points) on 4 vCPUs (Intel Xeon).", "r²SCAN single point with band energies, 2 runs (5 atoms, 128 k-points): 5 s (bands at 48 k-points) and 11 s (bands at 2 k-points) on 4 vCPUs (Intel Xeon).", "r²SCAN+SOC single point with band energies, 3 runs (5 atoms, 5×5×5 k-mesh): from 15 s (bands at 2 k-points) to 19 s (bands at 19 k-points) on 4 vCPUs (Intel Xeon), summing to 50 s.", "r²SCAN+SOC single point with band energies (5 atoms, 5×5×5 k-mesh, bands at 40 k-points): 6 s on 16 vCPUs (AMD EPYC).", "BoltzTraP2, band interpolation and Boltzmann transport, 3 runs (5 atoms, 4 bands): from 9 s to 17 s (both of those: 48 irreducible k-points) on 4 vCPUs (AMD EPYC), summing to 36 s.", "BoltzTraP2, band interpolation and search for valleys (5 atoms, 4 bands, 48 irreducible k-points): 4 s on 4 vCPUs (AMD EPYC).", "Together these used 9.3 vCPU-minutes."]}}